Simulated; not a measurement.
{"formula": "KCu5V3O13", "space_group": "P-1", "property": "magnetic ordering temperature, exchange couplings and magnons", "method": {"name": "r²SCAN+U (U = 3 eV on Cu and 1 eV on V) fit to collinear orders' energies, with a classical Monte Carlo", "program": "The DFT code and UppASD 6.0.2", "known_error": "Our tests had too few crystals with such spins to give its error."}, "notes": ["These values belong to the calculated collinear order, which may well not be the real one, and another order would have others.", "The couplings are from the energies of collinear orders, with the relaxed crystal held. 21 runs were made, in cells of up to 88 atoms. The k-meshes have 12 to 24 points.", "Without a U, this fit gave KCuF₃ five times its measured temperature, so with spins on Cu its temperatures may be far too high.", "The Curie–Weiss temperature is much rougher than an ordering temperature, and can have the wrong sign where couplings compete.", "A coupling's neighbours are the number of such pairs that an atom of its first site has, on average.", "With the same couplings, quantum spins S would have mean-field and Curie–Weiss temperatures (S + 1)/S times as large as these classical ones.", "With a U the couplings and magnons may still be too strong. Classical spins order too low, which can hide that in the temperature.", "An element's sites are numbered as they come in the structure.", "The remaining notes are on the crystal's structure and ground state.", "In our tests on ten oxides and oxychlorides of divalent Cu, the gap in r²SCAN with a U missed measured ones by 0.4 eV on average, and was from 1.0 too narrow to 0.4 too wide.", "r²SCAN+U can choose the wrong magnetic order, or give one to a crystal that really has none."], "caution": "Some of these results are doubtful; see the notes after them.", "values": {"neel_temperature_K": null, "mean_field_temperature_K": null, "curie_weiss_temperature_K": -27, "model_keeps_the_order": null, "magnon_bandwidth_meV": null, "mean_spins_with_what_they_induce_μB": {"Cu1": 1.0, "Cu2": 1.0, "Cu3": 1.0, "Cu4": 1.0, "Cu5": 1.0}, "chief_couplings": [{"pair": "Cu2–Cu4", "distance_Å": 2.9, "neighbours": 1, "spins": "opposed", "J_meV": 3.3}, {"pair": "Cu1–Cu2", "distance_Å": 2.93, "neighbours": 1, "spins": "parallel", "J_meV": 2.3}, {"pair": "Cu2–Cu5", "distance_Å": 2.94, "neighbours": 1, "spins": "parallel", "J_meV": 3.8}, {"pair": "Cu1–Cu5", "distance_Å": 2.99, "neighbours": 1, "spins": "parallel", "J_meV": -1.7}, {"pair": "Cu1–Cu5", "distance_Å": 3.08, "neighbours": 1, "spins": "opposed", "J_meV": -2.5}, {"pair": "Cu3–Cu5", "distance_Å": 2.99, "neighbours": 1, "spins": "opposed", "J_meV": 1.6}, {"pair": "Cu1–Cu3", "distance_Å": 3.08, "neighbours": 1, "spins": "parallel", "J_meV": 1.0}, {"pair": "Cu3–Cu4", "distance_Å": 3.13, "neighbours": 1, "spins": "opposed", "J_meV": -3.8}, {"pair": "Cu1–Cu4", "distance_Å": 3.29, "neighbours": 1, "spins": "opposed", "J_meV": -1.1}, {"pair": "Cu1–Cu4", "distance_Å": 3.54, "neighbours": 1, "spins": "opposed", "J_meV": -10.1}, {"pair": "Cu4–Cu5", "distance_Å": 3.36, "neighbours": 1, "spins": "opposed", "J_meV": -7.1}, {"pair": "Cu2–Cu2", "distance_Å": 3.86, "neighbours": 1, "spins": "opposed", "J_meV": -4.3}, {"pair": "Cu4–Cu4", "distance_Å": 4.19, "neighbours": 1, "spins": "parallel", "J_meV": -2.5}]}, "structure": {"cell": {"a": 6.068, "b": 8.233, "c": 10.714, "alpha": 97.92, "beta": 92.24, "gamma": 90.38}, "sites": [["K", "2i", 0.2467, 0.0188, 0.4013], ["Cu", "2i", 0.0004, 0.6033, 0.7711], ["Cu", "2i", 0.2335, 0.1108, 0.1074], ["Cu", "2i", 0.257, 0.3077, 0.6439], ["Cu", "2i", 0.2687, 0.3562, 0.9387], ["Cu", "2i", 0.4928, 0.3942, 0.2333], ["V", "2i", 0.2425, 0.6256, 0.4942], ["V", "2i", 0.2562, 0.683, 0.1198], ["V", "2i", 0.256, 0.9732, 0.7866], ["O", "2i", 0.0082, 0.7307, 0.4689], ["O", "2i", 0.0187, 0.6272, 0.1879], ["O", "2i", 0.0248, 0.8469, 0.777], ["O", "2i", 0.2405, 0.3441, 0.1177], ["O", "2i", 0.2416, 0.884, 0.1188], ["O", "2i", 0.2467, 0.5499, 0.6549], ["O", "2i", 0.2507, 0.0772, 0.662], ["O", "2i", 0.2559, 0.464, 0.3821], ["O", "2i", 0.2673, 0.1153, 0.9221], ["O", "2i", 0.2673, 0.593, 0.9659], ["O", "2i", 0.4574, 0.7477, 0.4803], ["O", "2i", 0.4805, 0.8472, 0.7767], ["O", "2i", 0.4927, 0.3648, 0.7986]], "relaxed_in": "r²SCAN+U (U = 3 eV on Cu and 1 eV on V)", "starting_structure": "a measured one from the Crystallography Open Database"}, "ground_state": {"method": "r²SCAN+U", "program": "dft", "energy_above_hull_meV_per_atom": 3, "magnetic_order": "antiferromagnetic"}, "notes_on_the_results": {"notes": ["They are fitted to E = −Σ J e·e over pairs of unit vectors, so a positive J favours parallel spins. There are 16 couplings, out to 4.8 Å, which take in those of longer bonds. Of the couplings, 3 are too small to tell from none, and taken as none. The fit has no separate term for 2 bonds within that reach, the shortest at 4.31 Å, so their couplings are either missing or taken in by others. The fit misses the energies by 0.37 meV per spin, where those energies span 12 meV per spin. So large a misfit could hide weak couplings that matter, so the results are rough.", "All of one atom's couplings add up to: Cu1 +15.3, Cu2 +7.09, Cu3 +3.21, Cu4 +16.4, Cu5 +10.0 meV. In such a sum each counts as positive where it favours this order. In the model, parallel spins lie 8.7 meV per spin above this order, with the structure held.", "Cooled in UppASD, the model ends in a spiral or canted state, 0.31 meV per spin below this order. That gain is 5.5% of the cooled state's energy. In that state the Cu3–Cu5 pairs at 2.99 Å that are opposed in this order have a mean cosine of +1.00, and the Cu4–Cu4 pairs at 4.19 Å that are parallel in this order have a mean cosine of −1.00. The gain is under twice what the fit misses its own energies by, so it doesn't show which state is really lower.", "In a classical Monte Carlo (UppASD) the cooled state orders at 8.2 K, against 53 K in mean field. Since that state isn't the collinear order that was calculated, neither of its temperatures is given as a value. In two directions or three the order has next to no stiffness against a slow twist, since its couplings are weak there, or cancel. The Monte Carlo's figure then rests on what little holds the order together, and on the shape of the sample that was simulated, so it isn't given as a value. Whether and where the real crystal orders would also depend on quantum fluctuations and on the anisotropy, which is left out."]}, "run_times": {"this_property": ["r²SCAN+U single point, 21 runs (spin-polarised): from 23 s (44 atoms, 24 k-points) to 70 s (88 atoms, 12 k-points) on 16 vCPUs, summing to 17 min.", "UppASD, classical Heisenberg Monte Carlo temperature scan with the model's ground state (20 spins and 48 couplings per cell, supercells of some thousands of spins): 69 s on 16 vCPUs (Intel Xeon).", "Together these used 4.8 vCPU-hours."]}}